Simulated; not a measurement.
{"formula": "Ac2AuO2", "space_group": "I4/mmm", "property": "orbital make-up of the electronic states", "method": {"name": "r²SCAN, with Löwdin's projections of the states", "program": "our DFT code", "known_error": "In our tests on 61 crystals, our DFT code and VASP agreed within 0.05 eV on a centre and 1 point on a share nine times in ten, but another choice of orbitals often changes a share by 10 to 60% of itself, and typically moves a centre by 0.1 eV, or by 0.3 for an early metal's d and 0.7 for a metal's p."}, "notes": ["Our DFT code projects the states on free atoms' orbitals, made orthogonal by Löwdin's method, and our own script averages over energy, so counts and shares are approximate.", "A shell's centre is the mean energy of the middle 80% of its filled states, over all its element's atoms, and its marks are the means around their 10% and 90% points. Its count includes its share of the bonds, so a formally empty shell has one too.", "What a shell has below the lowest energy that is counted, as in the 2s bands of N, O and F, is left out, so its count can be short.", "Energies are from the Fermi level, and states are counted down to −12 eV. A shell may have gaps between its marks, so its centre is a mean and needn't be a level. Weight in a distant band can pull a mark far out, and the centre too.", "Densities of states are of both spins, and are converged to about 5%, except beside narrow peaks and in dips. Those at the Fermi level are averaged over about 0.1 eV, so beside a steep edge they take in its tail.", "The rest of the states lies in shells that aren't named, such as most elements' outer s, or in no orbital, as between the atoms. Most metals' empty p shells aren't projected on, so their neighbours' counts and shares take in part of that weight.", "The d shell of Ac is wide enough to take in part of the neighbours' states, so its weight in the filled states and at the Fermi level can be too high.", "The f shell of Ac is empty in the free atom, so its count is mixed in from other states, and its weight in the filled states and at the Fermi level depends much on the projection.", "These states are calculated without spin–orbit coupling, which would split Au 5d."], "structure": {"cell": {"a": 4.198, "c": 13.362}, "sites": [["Au", "2a", 0, 0, 0], ["Ac", "4e", 0, 0, 0.3467], ["O", "4d", 0, 0.5, 0.25]], "relaxed_in": "r²SCAN", "starting_structure": "a calculated one from the Alexandria database"}, "values": {"filled_shells": {"Au 5d": {"electrons_per_atom": 9.7, "centre_eV": -4.44, "lower_mark_eV": -4.9, "upper_mark_eV": -4.1}, "Ac 6d": {"electrons_per_atom": 1.3, "centre_eV": -4.32, "lower_mark_eV": -5.5, "upper_mark_eV": -0.4}, "Ac 5f": {"electrons_per_atom": 0.4, "centre_eV": -4.07, "lower_mark_eV": -5.3, "upper_mark_eV": -1.1}, "O 2p": {"electrons_per_atom": 4.6, "centre_eV": -4.63, "lower_mark_eV": -5.4, "upper_mark_eV": -3.7}}, "states_at_the_fermi_level_per_eV_per_atom": 0.34, "mean_states_per_eV_per_atom_in_ranges_from_the_fermi_level": {"−1.5 to 0 eV": 0.13, "−0.3 to 0 eV": 0.47, "0 to 0.3 eV": 0.31, "0 to 1.5 eV": 0.47}, "shares_at_the_fermi_level_percent": {"Ac 6d": 48, "Ac 5f": 12, "O 2p": 4, "Au 5d": 2, "the rest": 34}, "states_at_the_fermi_level_per_eV_per_atom_of_its_element": {"Au 5d": 0.026, "Ac 6d": 0.4, "Ac 5f": 0.097, "O 2p": 0.035}}, "ground_state": {"method": "r²SCAN", "program": "our DFT code", "energy_above_hull_meV_per_atom": 0, "magnetic_order": "none"}, "notes_on_the_results": {"notes": ["Within 1.5 eV of the Fermi level the density of states, per eV and atom and averaged over about 0.1 eV, is highest (0.78) at +1.10 eV. It stays above half of that from +0.43 to +1.33 eV. Unaveraged, it is under 0.002, as in a gap or a very light band, from about −2.91 to −0.61 eV."]}, "run_times": {"this_property": ["Our DFT code, r²SCAN single point with density of states (5 atoms, 9×9×9 k-mesh, 16×16×16 k-mesh for the density of states): 21 s on 16 vCPUs (Intel Xeon)."]}}